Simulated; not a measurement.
{"formula": "Li4SrP2", "space_group": "R-3m", "property": "Seebeck coefficient against doping and temperature", "of": {"carriers": "electrons"}, "method": {"name": "Boltzmann equation at a constant relaxation time, on HSE06's bands with spin–orbit coupling, as our own script fitted them to its levels and r²SCAN's", "program": "The DFT code and BoltzTraP2 26.3.1", "known_error": "In our only tests with gaps over 1 eV in r²SCAN, on three oxides and TiCoSb, whose gaps reach 2.2 eV, it fell short of all 14 measured coefficients, typically by a third."}, "notes": ["BoltzTraP2 interpolated the bands from 270 k-points that symmetry leaves distinct, and misses further points near the edges by about 1 meV.", "Each mass is that of one parabolic band with as many electrons and the same conductivity or Seebeck coefficient.", "The values without an axis are for grains of all orientations side by side.", "While one sign of carrier conducts, the coefficient depends on how the relaxation time changes with energy, and not on its length. The second set of values has scattering in proportion to the density of states, which in doped crystals missed measurements by more, nearly always falling short, and sometimes had the wrong sign.", "The highest power factor is sought among the dopings of 10¹⁷ to 10²¹ per cm³ that give the coefficient the carriers' own sign, and leave the Fermi level within 0.5 eV of the gap.", "Doping only moves the Fermi level in the static crystal's bands, which is crude at 10²¹ per cm³. Phonon drag and polarons are left out, and whether the crystal can be so doped or so heated isn't calculated.", "The remaining notes are on the crystal's structure and ground state.", "The gap in r²SCAN is typically 20 to 30% too narrow, by our tests."], "caution": "Some of these results are doubtful; see the notes after them.", "structure": {"cell": {"a": 4.284, "c": 23.526}, "sites": [["Li", "6c", 0, 0, 0.1377], ["Li", "6c", 0, 0, 0.4298], ["Sr", "3a", 0, 0, 0], ["P", "6c", 0, 0, 0.2458]], "relaxed_in": "r²SCAN", "starting_structure": "a calculated one from the Materials Project"}, "values": {"net_doping_per_cm3": [1e+18, 1e+19, 1e+20, 1e+21], "seebeck_coefficient_microvolt_per_K": {"300 K": [-519, -323, -144, -42], "600 K": [-613, -415, -225, -81], "900 K": [-670, -472, -278, -113]}, "seebeck_coefficient_with_scattering_by_density_of_states_microvolt_per_K": {"300 K": [-467, -272, -103, -9], "600 K": [-556, -359, -170, -33], "900 K": [-608, -410, -217, -63]}, "seebeck_coefficient_by_axis_microvolt_per_K": {"a": {"300 K": [-520, -324, -144, -42], "600 K": [-613, -416, -225, -81], "900 K": [-670, -472, -278, -114]}, "c": {"300 K": [-519, -323, -143, -41], "600 K": [-612, -415, -224, -80], "900 K": [-669, -471, -277, -112]}}, "conductivity_over_relaxation_time_1e18_per_ohm_m_s": {"300 K": [0.065, 0.65, 6.4, 52], "600 K": [0.061, 0.61, 6.0, 50], "900 K": [0.056, 0.56, 5.5, 47]}, "conductivity_over_relaxation_time_by_axis_1e18_per_ohm_m_s": {"a": {"300 K": [0.053, 0.52, 5.1, 42], "600 K": [0.049, 0.49, 4.8, 41], "900 K": [0.046, 0.45, 4.5, 39]}, "c": {"300 K": [0.091, 0.91, 8.8, 72], "600 K": [0.085, 0.84, 8.3, 69], "900 K": [0.078, 0.78, 7.6, 65]}}, "undoped_seebeck_coefficient_microvolt_per_K": {"900 K": -215}, "undoped_seebeck_coefficient_with_scattering_by_density_of_states_microvolt_per_K": {"900 K": -124}, "undoped_seebeck_coefficient_by_axis_microvolt_per_K": {"a": {"900 K": 46}, "c": {"900 K": -750}}, "undoped_conductivity_over_relaxation_time_1e18_per_ohm_m_s": {"900 K": 0.00046}, "undoped_conductivity_over_relaxation_time_by_axis_1e18_per_ohm_m_s": {"a": {"900 K": 0.00046}, "c": {"900 K": 0.00045}}, "undoped_carriers_of_each_sign_per_cm3": {"900 K": 4800000000000000.0}, "fermi_level_above_the_conduction_band_bottom_eV": {"300 K": [-0.09, -0.03, 0.05, 0.26], "600 K": [-0.24, -0.12, 0.01, 0.24], "900 K": [-0.41, -0.23, -0.04, 0.22]}, "conductivity_mass_in_electron_masses": {"300 K": [0.43, 0.43, 0.44, 0.54], "600 K": [0.46, 0.46, 0.47, 0.56], "900 K": [0.5, 0.5, 0.51, 0.59]}, "seebeck_mass_in_electron_masses": {"300 K": [1.2, 1.2, 1.2, 1.4], "600 K": [1.3, 1.3, 1.3, 1.4], "900 K": [1.3, 1.3, 1.3, 1.4]}, "highest_power_factor_over_relaxation_time_1e10_W_per_m_K2_s": {"300 K": 13, "600 K": 36, "900 K": 63}, "doping_at_that_power_factor_per_cm3": {"300 K": 1e+20, "600 K": 4e+20, "900 K": 6e+20}, "seebeck_coefficient_at_that_power_factor_microvolt_per_K": {"300 K": -136, "600 K": -135, "900 K": -143}, "gap_of_these_bands_eV": 1.63}, "ground_state": {"method": "r²SCAN", "program": "dft", "energy_above_hull_meV_per_atom": 0, "magnetic_order": "none"}, "notes_on_the_results": {"notes": ["The bands are r²SCAN's, corrected by a fit to HSE06's own levels at 58 k-points. Near the edges the fit misses a point that is left out of it by about 1 meV, on average.", "The bands have a gap of 1.63 eV, against a gap of 1.37 eV in r²SCAN with spin–orbit coupling.", "Within 0.3 eV of their bottom, the conduction bands have minima at the zone-boundary point k = (0, 0.5, 1) (3 valleys). Here k is in the reciprocal axes of the conventional cell. Valleys with a barrier of under 15 meV between them count as one.", "The undoped values hang on the gap, and the coefficient above all on the assumption that electrons and holes have the same relaxation time. At 900 K they hold only for a perfect crystal, since a real one's defects can outnumber so few carriers. At 900 K the coefficient can be tens of μV/K off, since the sums count no state over 18 kT from the Fermi level. At 300 and 600 K the gap is too wide for the sums to give them."]}, "run_times": {"this_property": ["r²SCAN+SOC single point with band energies, 3 runs (7 atoms, 81 k-points): from 5 s (bands at 48 k-points) to 12 s (bands at 136 k-points) on 16 vCPUs (AMD EPYC), summing to 26 s.", "r²SCAN+SOC single point with band energies, 2 runs (7 atoms, 81 k-points): 7 s (bands at 4 k-points) and 8 s (bands at 10 k-points) on 4 vCPUs (AMD EPYC).", "Gaussian-process model of a hybrid's correction to the bands, 3 runs: 1 to 2 s each on 4 vCPUs (AMD EPYC), summing to 4 s.", "HSE06+SOC single point with band energies, 2 runs (7 atoms, 64 k-points, light settings): 37 s (bands at 20 k-points) and 38 s (bands at 28 k-points) on 16 vCPUs (AMD EPYC).", "BoltzTraP2, band interpolation and Boltzmann transport (7 atoms, 6 bands, 270 irreducible k-points): 5 s on 4 vCPUs (AMD EPYC).", "BoltzTraP2, band interpolation and search for valleys (7 atoms, 6 bands, 270 irreducible k-points): 3 s on 4 vCPUs (AMD EPYC).", "Together these used 29 vCPU-minutes."]}}